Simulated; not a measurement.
{"formula": "SrMoO3", "space_group": "P4/mmm", "property": "electric field gradients and quadrupole couplings", "method": {"name": "r²SCAN+U (U = 2.7 eV on Mo)", "program": "dft", "known_error": "In our tests on 74 crystals, none a known magnet or with a U, 83 quadrupole couplings lay typically 10% from the measured ones, but small ones can be far off, and in four salts with nearly degenerate d orbitals Fe's Mössbauer splittings were mostly 1.6 to 3 times too large."}, "notes": ["The gradients are for atoms at rest. Vzz is the tensor's principal value of largest size. A coupling is the size of eQVzz/h, for the isotope's tabulated quadrupole moment Q (Stone, IAEA, INDC(NDS)-0833, 2021). A site's number counts its element's sites in the structure's order.", "The gradients are those of the magnetic state, whose order, uneven filling of the orbitals or slight distortion can give a site a gradient or an asymmetry that the structure's symmetry forbids. Where it makes a site's atoms differ, the largest is given. An NQR line leaves out the hyperfine field of that order, which would split it.", "The remaining notes are on the crystal's structure and ground state.", "r²SCAN+U can choose the wrong magnetic order, or give one to a crystal that really has none.", "With a U, an order of the d orbitals can distort a crystal far more than it really does."], "caution": "Some of these results are doubtful; see the notes after them.", "structure": {"cell": {"a": 4.063, "c": 3.905}, "sites": [["Sr", "1a", 0, 0, 0], ["Mo", "1d", 0.5, 0.5, 0.5], ["O", "1c", 0.5, 0.5, 0], ["O", "2e", 0, 0.5, 0.5]], "relaxed_in": "r²SCAN+U (U = 2.7 eV on Mo)", "starting_structure": "a calculated one from the Materials Project"}, "values": {"sites": {"Sr": {"Vzz_1e21_V_per_m2": -1.87, "asymmetry": 0.0, "isotope": "87Sr", "quadrupole_coupling_size_MHz": 13.8, "highest_NQR_line_MHz": 2.3}, "Mo": {"Vzz_1e21_V_per_m2": 2.42, "asymmetry": 0.0, "isotope": "95Mo", "quadrupole_coupling_size_MHz": 1.29, "highest_NQR_line_MHz": 0.386}, "O1": {"Vzz_1e21_V_per_m2": 0.6, "asymmetry": 0.0, "Vzz_axis": "along c (towards a neighbouring Mo)", "isotope": "17O", "quadrupole_coupling_size_MHz": 0.373, "highest_NQR_line_MHz": 0.112}, "O2": {"Vzz_1e21_V_per_m2": 4.43, "asymmetry": 0.71, "Vzz_axis": "at right angles to c (towards a neighbouring Mo)", "isotope": "17O", "quadrupole_coupling_size_MHz": 2.74, "highest_NQR_line_MHz": 0.761}}}, "ground_state": {"method": "r²SCAN+U", "program": "dft", "energy_above_hull_meV_per_atom": 30, "magnetic_order": "antiferromagnetic"}, "notes_on_the_results": {"notes": ["By Löwdin's projections, O1's p orbital along the axis of Vzz holds 1.61 electrons, and the two across it 1.65 each on average; O2's p orbital along the axis of Vzz holds 1.58 electrons, and the two across it 1.71 each on average. These counts move charge from anions to cations, so they compare only between sites with like neighbours, and to about 0.03 electron. So small an imbalance says little about the gradient.", "At Sr and Mo, a coarser mesh of k-points may change the gradient by up to a quarter, or by 0.04 × 10²¹ V/m² where it is small.", "The remaining notes are on the crystal's structure and ground state.", "The crystal's relaxation began in space group Pm-3m with 5 atoms in the primitive cell, and didn't keep that symmetry.", "The crystal lies 30 meV per atom above another structure of this formula, one from the Materials Project in space group P-1.", "The electrons with a U may settle in several states, and this is the lowest that a search found in this cell.", "The crystal comes out as a metal with its U, which suits insulators: a U favours moments, and an order of charges or orbitals that would open a gap can be missed."]}, "run_times": {"this_property": ["r²SCAN+U single point with electric field gradients, 2 runs (10 atoms, spin-polarised): 17 s (1,408 k-points) and 49 s (2,940 k-points) on 16 vCPUs (AMD EPYC).", "r²SCAN+U single point (10 atoms, 648 k-points, spin-polarised): 33 s on 4 vCPUs (AMD EPYC).", "Together these used 20 vCPU-minutes."]}}